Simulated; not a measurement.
{"formula": "Y8NiSn2", "space_group": "C2/m", "property": "magnetic ground state among collinear orders", "method": {"name": "r²SCAN", "program": "dft", "known_error": "On metals of V to Ni other than oxides and halides in our tests, it told rightly whether a magnet has a net moment or is an antiferromagnet in 82 of 96, made strong magnets' net moments 14% too large on average, and gave moments to 13 of 22 that have no magnetic order. Its competing phases and elements may have used any of our builds. Put on one zero, their energies agreed within 0.13 meV per atom in nine of ten, but about one magnetic run in fifty ended in another state."}, "notes": ["The values leave out spin–orbit coupling."], "structure": {"cell": {"a": 19.062, "b": 4.847, "c": 6.846, "beta": 101.66}, "sites": [["Y", "4i", 0.0923, 0, 0.4832], ["Y", "4i", 0.1421, 0, 0.0129], ["Y", "4i", 0.2811, 0, 0.6749], ["Y", "4i", 0.4872, 0, 0.2156], ["Ni", "2a", 0, 0, 0], ["Sn", "4i", 0.3194, 0, 0.2378]], "relaxed_in": "r²SCAN", "starting_structure": "a calculated one from the Alexandria database"}, "values": {"magnetic_order": "none", "kind_of_order_is_decided_in_this_method": true, "net_moment_μB_per_formula_unit": 0.0}, "ground_state": {"method": "r²SCAN", "program": "dft", "energy_above_hull_meV_per_atom": 113}, "notes_on_the_results": {"notes": ["No lower state came from starting with parallel spins. The first, coarse run had moments, which died in the relaxation."]}}